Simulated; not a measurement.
{"formula": "Rb2PdWS4", "space_group": "Fddd", "property": "band gap", "method": {"name": "HSE06, without phonons or spin–orbit coupling, but for the values that name the coupling", "program": "dft", "known_error": "In our tests on nine compounds of Pd, Pt or Ir without moments, none an oxide, fluoride or chloride, HSE06 missed the measured gap by 0.3 eV on average, either way."}, "notes": ["HSE06's band edges were sought on its k-mesh, at points where the ground state's bands lie at or near their edges, and where its own levels pointed to a narrower gap. So a place that symmetry doesn't fix is usually taken from those bands, and is only rough.", "The change that spin–orbit coupling makes to the gap is from HSE06 made self-consistent with it.", "Coordinates of k are in the reciprocal axes of the conventional cell."], "structure": {"origin_choice": 2, "cell": {"a": 5.584, "b": 13.299, "c": 23.324}, "sites": [["Rb", "16g", 0.125, 0.125, 0.3013], ["Pd", "8a", 0.125, 0.125, 0.125], ["W", "8b", 0.125, 0.125, 0.625], ["S", "32h", 0.0976, 0.2748, 0.8195]], "relaxed_in": "r²SCAN+rVV10", "starting_structure": "a calculated one from the Alexandria database"}, "values": {"band_gap_eV": 1.66, "gap_type": "indirect", "valence_top_at": "near k = (0.57, 0, 0)", "conduction_bottom_at": "Γ", "least_direct_gap_eV": 2.0, "least_direct_gap_at": "near k = (0.49, 0.07, 0)", "band_gap_with_spin_orbit_eV": 1.66, "least_direct_gap_with_spin_orbit_eV": 1.97}, "ground_state": {"method": "r²SCAN+rVV10", "program": "dft", "energy_above_hull_meV_per_atom": 15, "band_gap_eV": 1.08, "band_gap_with_spin_orbit_eV": 1.08, "magnetic_order": "none"}, "run_times": {"this_property": ["HSE06 single point with band energies (16 atoms, 40 k-points, bands at 2 k-points): 35 s on 32 vCPUs (Intel Xeon).", "HSE06 single point with band energies (16 atoms, 12 k-points, bands at 2 k-points): 18 s on 16 vCPUs (Intel Xeon).", "HSE06+SOC single point with band energies (16 atoms, 12 k-points, bands at 2 k-points): 89 s on 32 vCPUs (Intel Xeon).", "Together these used 71 vCPU-minutes."]}}